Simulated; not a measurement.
{"formula": "RbCaAs", "space_group": "P4/nmm", "property": "Seebeck coefficient against doping and temperature", "of": {"carriers": "holes"}, "method": {"name": "Boltzmann equation at a constant relaxation time, on r²SCAN's bands with spin–orbit coupling and without rVV10", "program": "The DFT code and BoltzTraP2 26.3.1", "known_error": "In our only tests with gaps over 1 eV in r²SCAN, on three oxides and TiCoSb, whose gaps reach 2.2 eV, it fell short of all 14 measured coefficients, typically by a third."}, "notes": ["BoltzTraP2 interpolated the bands from 101 k-points that symmetry leaves distinct, and misses further points near the edges by about 2 meV.", "Each mass is that of one parabolic band with as many holes and the same conductivity or Seebeck coefficient.", "The values without an axis are for grains of all orientations side by side.", "While one sign of carrier conducts, the coefficient depends on how the relaxation time changes with energy, and not on its length. The second set of values has scattering in proportion to the density of states, which in doped crystals missed measurements by more, nearly always falling short, and sometimes had the wrong sign.", "Doping only moves the Fermi level in the static crystal's bands, which is crude at 10²¹ per cm³. Phonon drag and polarons are left out, and whether the crystal can be so doped or so heated isn't calculated.", "The remaining notes are on the crystal's structure and ground state.", "The gap in r²SCAN+rVV10 is typically 20 to 30% too narrow, by our tests."], "caution": "Some of these results are doubtful; see the notes after them.", "structure": {"origin_choice": 2, "cell": {"a": 5.114, "c": 7.887}, "sites": [["Rb", "2c", 0.25, 0.25, 0.3733], ["Ca", "2a", 0.75, 0.25, 0], ["As", "2c", 0.25, 0.25, 0.8135]], "relaxed_in": "r²SCAN+rVV10", "starting_structure": "a calculated one from the Materials Project"}, "values": {"net_doping_per_cm3": [1e+18, 1e+19, 1e+20, 1e+21], "seebeck_coefficient_microvolt_per_K": {"300 K": [735, 537, 341, 162], "600 K": [819, 620, 422, 227], "900 K": [863, 665, 467, 270]}, "seebeck_coefficient_with_scattering_by_density_of_states_microvolt_per_K": {"300 K": [652, 454, 258, 87], "600 K": [764, 566, 368, 180], "900 K": [830, 641, 444, 253]}, "seebeck_coefficient_by_axis_microvolt_per_K": {"a": {"300 K": [774, 576, 379, 193], "600 K": [840, 642, 444, 246], "900 K": [879, 681, 483, 285]}, "c": {"300 K": [691, 493, 296, 112], "600 K": [774, 575, 377, 182], "900 K": [819, 621, 422, 226]}}, "conductivity_over_relaxation_time_1e18_per_ohm_m_s": {"300 K": [0.0078, 0.078, 0.76, 6.3], "600 K": [0.0045, 0.045, 0.45, 4.1], "900 K": [0.0033, 0.033, 0.33, 3.1]}, "conductivity_over_relaxation_time_by_axis_1e18_per_ohm_m_s": {"a": {"300 K": [0.0062, 0.062, 0.62, 5.9], "600 K": [0.0046, 0.046, 0.45, 4.3], "900 K": [0.0036, 0.036, 0.36, 3.5]}, "c": {"300 K": [0.011, 0.11, 1.0, 7.1], "600 K": [0.0044, 0.044, 0.43, 3.6], "900 K": [0.0026, 0.026, 0.26, 2.3]}}, "fermi_level_below_the_valence_band_top_eV": {"300 K": [-0.16, -0.1, -0.04, 0.03], "600 K": [-0.39, -0.27, -0.15, -0.03], "900 K": [-0.64, -0.46, -0.28, -0.1]}, "conductivity_mass_in_electron_masses": {"300 K": [3.6, 3.6, 3.7, 4.5], "600 K": [6.3, 6.3, 6.3, 6.9], "900 K": [8.6, 8.6, 8.6, 9.1]}, "seebeck_mass_in_electron_masses": {"300 K": [6.5, 6.5, 6.5, 6.9], "600 K": [6.2, 6.2, 6.2, 6.1], "900 K": [5.8, 5.9, 5.8, 5.8]}, "highest_power_factor_over_relaxation_time_1e10_W_per_m_K2_s": {"300 K": 17, "600 K": 21, "900 K": 23}, "doping_at_that_power_factor_per_cm3": {"300 K": 9e+20, "600 K": 1e+21, "900 K": 1e+21}, "seebeck_coefficient_at_that_power_factor_microvolt_per_K": {"300 K": 168, "600 K": 227, "900 K": 270}, "gap_of_these_bands_eV": 1.91}, "ground_state": {"method": "r²SCAN+rVV10", "program": "dft", "energy_above_hull_meV_per_atom": 0, "magnetic_order": "none"}, "notes_on_the_results": {"notes": ["The bands have a gap of 1.91 eV, against a gap of 1.92 eV without spin–orbit coupling.", "Within 0.3 eV of their top, the valence bands have maxima at M (one valley, shared by 2 bands), at Z (one valley, 0.11 eV lower), at R (2 valleys, 0.15 eV lower), at Γ (one valley, 0.18 eV lower) and further off at other points. Valleys with a barrier of under 15 meV between them count as one.", "The highest power factor is sought among the dopings of 10¹⁷ to 10²¹ per cm³ that give the coefficient the carriers' own sign, and leave the Fermi level within 0.5 eV of the gap. At 600 and 900 K it is still rising at one of those limits."]}, "run_times": {"this_property": ["r²SCAN single point, 2 runs (6 atoms): 6 s (75 k-points) and 7 s (192 k-points) on 4 vCPUs (AMD EPYC).", "r²SCAN single point with band energies, 2 runs (6 atoms, 75 k-points): 5 s (bands at 6 k-points) and 10 s (bands at 39 k-points) on 4 vCPUs (AMD EPYC).", "r²SCAN+SOC single point with band energies, 3 runs (6 atoms, 75 k-points): from 6 s (bands at 22 k-points) to 14 s (bands at 81 k-points) on 16 vCPUs (AMD EPYC), summing to 32 s.", "BoltzTraP2, band interpolation and Boltzmann transport (6 atoms, 9 bands, 101 irreducible k-points): 4 s on 4 vCPUs (Intel Xeon).", "BoltzTraP2, band interpolation and search for valleys (6 atoms, 9 bands, 101 irreducible k-points): 2 s on 4 vCPUs (Intel Xeon).", "Together these used 11 vCPU-minutes."]}}